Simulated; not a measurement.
{"formula": "NaLiSnSe2", "space_group": "C2/m", "property": "orbital make-up of the electronic states", "method": {"name": "r²SCAN+rVV10, with Löwdin's projections of the states", "program": "our DFT code", "known_error": "In our tests on 61 crystals, our DFT code and VASP agreed within 0.05 eV on a centre and 1 point on a share nine times in ten, but another choice of orbitals often changes a share by 10 to 60% of itself, and typically moves a centre by 0.1 eV, or by 0.3 for an early metal's d and 0.7 for a metal's p."}, "notes": ["Our DFT code projects the states on free atoms' orbitals, made orthogonal by Löwdin's method, and our own script averages over energy, so counts and shares are approximate.", "A shell's centre is the mean energy of the middle 80% of its filled states, over all its element's atoms, and its marks are the means around their 10% and 90% points. Its count includes its share of the bonds, so a formally empty shell has one too.", "Energies are from the valence-band top, and states are counted down to −17 eV. A shell may have gaps between its marks, so its centre is a mean and needn't be a level. Weight in a distant band can pull a mark far out, and the centre too.", "The shares of the highest filled and the lowest empty state are means over any states that are degenerate with them. Those within 0.3 eV can differ, since a flatter band nearby can outweigh that state.", "The rest of the states lies in shells that aren't named, such as most elements' outer s, or in no orbital, as between the atoms. Most metals' empty p shells aren't projected on, so their neighbours' counts and shares take in part of that weight.", "These states are calculated without spin–orbit coupling, which would split Se 4p and Sn 5p.", "The remaining notes are on the crystal's structure and ground state.", "The gap in r²SCAN+rVV10 is typically 20 to 30% too narrow, by our tests."], "values": {"filled_shells": {"Sn 5s": {"electrons_per_atom": 1.8, "centre_eV": -5.53, "lower_mark_eV": -8.7, "upper_mark_eV": -0.6}, "Sn 5p": {"electrons_per_atom": 1.9, "centre_eV": null, "lower_mark_eV": null, "upper_mark_eV": -0.6}, "Se 4p": {"electrons_per_atom": 4.9, "centre_eV": -1.91, "lower_mark_eV": -4.0, "upper_mark_eV": -0.6}}, "shares_within_0.3_eV_of_the_valence_band_top_percent": {"Se 4p": 69, "Sn 5p": 15, "Sn 5s": 13, "the rest": 3}, "shares_within_0.3_eV_of_the_conduction_band_bottom_percent": {"Sn 5p": 53, "Se 4p": 9, "Sn 5s": 5, "the rest": 34}, "shares_of_the_highest_filled_state_percent": {"Se 4p": 72, "Sn 5p": 13, "Sn 5s": 12, "the rest": 3}, "shares_of_the_lowest_empty_state_percent": {"Sn 5p": 55, "Sn 5s": 4, "Se 4p": 3, "the rest": 38}}, "structure": {"cell": {"a": 15.274, "b": 4.082, "c": 8.294, "beta": 99.34}, "sites": [["Na", "4i", 0.18, 0, 0.2837], ["Li", "4i", 0.198, 0, 0.9181], ["Sn", "4i", 0.4492, 0, 0.2881], ["Se", "4i", 0.154, 0, 0.6162], ["Se", "4i", 0.3665, 0, 0.9755]], "relaxed_in": "r²SCAN+rVV10", "starting_structure": "a calculated one from the Alexandria database"}, "ground_state": {"method": "r²SCAN+rVV10", "program": "our DFT code", "energy_above_hull_meV_per_atom": 67, "magnetic_order": "none"}, "notes_on_the_results": {"notes": ["Part of Sn 5p lies far down, among the s bands, which pull its lower mark down to −10.2 eV, and can pull its centre too, which comes out at −2.96 eV, so neither is given as a value."]}, "run_times": {"this_property": ["Our DFT code, r²SCAN+rVV10 single point with density of states (10 atoms, 147 k-points, 1,372-point k-mesh for the density of states): 67 s on 16 vCPUs (Intel Xeon)."]}}